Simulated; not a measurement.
{"formula": "Mn2Pd4Cu3", "space_group": "C2/m", "property": "magnetic ground state among collinear orders", "method": {"name": "r²SCAN", "program": "dft", "known_error": "On metals of V to Ni other than oxides and halides in our tests, it told rightly whether a magnet has a net moment or is an antiferromagnet in 82 of 96, made strong magnets' net moments 14% too large on average, and gave moments to 13 of 22 that have no magnetic order. Its competing phases and elements may have used any of our builds. Put on one zero, their energies agreed within 0.13 meV per atom in nine of ten, but about one magnetic run in fifty ended in another state."}, "notes": ["The moments are spins alone, and a site's is that within a sphere whose radius is about 0.4 of its atom's shortest bond.", "A label such as Pd1 counts that element's sites, in the structure's order.", "Plain r²SCAN's moments in the antiferromagnetic metals that we tested were about right where the measured ones are large, but 1 to 2 μB too high where those are about 2 μB or less. Plain r²SCAN also gives moments, small or large, to many metals that have no magnetic order."], "caution": "Some of these results are doubtful; see the notes after them.", "values": {"magnetic_order": "antiferromagnetic", "kind_of_order_is_decided_in_this_method": true, "net_moment_μB_per_formula_unit": 0.0, "site_moments_μB": {"Mn": [4.08, -4.08], "Pd1": [0.03, -0.03], "Cu1": [0.05, -0.05], "Cu2": [0.04, -0.04]}, "list_of_orders": [{"order": "the ground state's order (spins opposed in none of the Mn–Mn pairs at 3.90 Å, none at 3.96 Å, all at 4.54 Å and none at 4.69 Å)", "energy_meV_per_magnetic_atom": -72}, {"order": "spins opposed in none of the Mn–Mn pairs at 3.90 Å, none at 3.96 Å, all at 4.54 Å and all at 4.69 Å", "energy_meV_per_magnetic_atom": -69}, {"order": "spins opposed in none of the Mn–Mn pairs at 3.90 Å, all at 3.96 Å, none at 4.54 Å and none at 4.69 Å", "energy_meV_per_magnetic_atom": -43}, {"order": "spins opposed in none of the Mn–Mn pairs at 3.90 Å, all at 3.96 Å, none at 4.54 Å and all at 4.69 Å", "energy_meV_per_magnetic_atom": -17.8}, {"order": "spins opposed in all of the Mn–Mn pairs at 3.90 Å, none at 3.96 Å, half at 4.54 Å and half at 4.69 Å", "energy_meV_per_magnetic_atom": -4.8}, {"order": "parallel spins", "energy_meV_per_magnetic_atom": 0}]}, "structure": {"cell": {"a": 8.292, "b": 3.879, "c": 8.019, "beta": 106.29}, "sites": [["Mn", "4i", 0.3257, 0, 0.7758], ["Pd", "4i", 0.0137, 0, 0.3374], ["Pd", "4i", 0.3372, 0, 0.1133], ["Cu", "2a", 0, 0, 0], ["Cu", "4i", 0.3396, 0, 0.449]], "relaxed_in": "r²SCAN", "starting_structure": "a calculated one from the Alexandria database"}, "ground_state": {"method": "r²SCAN", "program": "dft", "energy_above_hull_meV_per_atom": 29}, "notes_on_the_results": {"notes": ["By their coarse meshes of k-points, the list's energies can be several meV off.", "Spins are parallel out to 3.93 Å, and opposed in all of the Mn–Mn pairs at 4.56 Å and in all at 4.58 Å.", "This is the lowest state found from 12 collinear starts. The list's distances and energies, per Mn, are from rougher runs with fewer k-points, on the structure relaxed from parallel spins. With the two compared states relaxed and with the full k-points, this state lies 76 meV per Mn below parallel spins. The list leaves out further states, from −5.4 up."]}}